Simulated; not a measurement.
{"formula": "Y3P2Se", "space_group": "P-3m1", "property": "optical response and colour of a metal", "method": {"name": "r²SCAN", "program": "dft", "known_error": "In our tests on 21 metals, its reflectance near 633 nm missed the measured one by 4 percentage points in the median, but by 19 to 28 in copper, TiN and AuAl₂, and in an earlier test by 38 in VN."}, "notes": ["The spectrum is that of independent particles, without local fields or spin–orbit coupling. The free electrons' damping isn't calculated, but taken as 0.1 eV. The transitions between bands are smeared by 0.1 eV, and their lifetimes, which would smooth peaks and dips, are left out.", "A reflectance is a flat surface's at normal incidence, and the colour is that of its mirror reflection in daylight. They and ε are means over polarisations. The film is free-standing and has that mean ε, and the sunlight is AM1.5G. The sphere is far smaller than the wavelength, and a value for a range is a mean over photon energy. The dip is the lowest clear local minimum from 390 to 750 nm, and its place is only rough.", "The lowest plasmon is taken as the first energy at which ε₁ rises through zero with an ε₂ under 2, or under 5 if that zero is sharp. The strongest peak of energy loss can lie far higher."], "structure": {"cell": {"a": 4.028, "c": 9.948}, "sites": [["Y", "1a", 0, 0, 0], ["Y", "2d", "1/3", "2/3", 0.3146], ["P", "2d", "1/3", "2/3", 0.8348], ["Se", "1b", 0, 0, 0.5]], "relaxed_in": "r²SCAN", "starting_structure": "a calculated one from the Open Quantum Materials Database"}, "values": {"unscreened_plasma_energy_of_free_electrons_eV": 3.77, "least_unscreened_plasma_energy_over_polarisations_eV": 2.57, "polarisation_of_plasmon_and_onset": "across c", "lowest_plasmon_eV": 1.48, "interband_onset_eV": 0.48, "width_of_clear_window_above_plasmon_eV": 0.5, "reflectance_percent": {"450 nm": 28, "550 nm": 25, "633 nm": 18, "650 nm": 16}, "permittivity_at_633_nm": {"ε1": 5.8, "ε2": 1.3}, "dip_in_reflectance": {"wavelength_nm": 750, "reflectance_percent": 9}, "interband_ε2": {"0.5 eV": 3.3, "0.75 eV": 26, "1 eV": 7.0, "1.25 eV": 2.8, "1.5 eV": 1.6, "2 eV": 1.3, "3 eV": 6.6, "5 eV": 8.5}, "colour_CIELAB": {"L*": 56, "a*": -5, "b*": -5, "C*": 7}, "sunlight_absorbed_by_an_opaque_piece_percent": 61, "daylight_through_a_10_nm_film_percent": 65, "width_of_hyperbolic_range_eV": 0.15, "absorption_of_a_small_sphere_in_water_um2_per_um3": {"400 to 700 nm": 7.4, "700 to 1350 nm": 20}, "mean_interband_ε2_from_800_to_2500_nm": 9.3}, "ground_state": {"method": "r²SCAN", "program": "dft", "energy_above_hull_meV_per_atom": 0, "magnetic_order": "none"}, "notes_on_the_results": {"notes": ["The free electrons' plasma energy is 3.77 eV (4.2 across c and 2.6 along c). The plasmon is given for light polarised across c, where the crystal conducts best. With the transitions between bands, the lowest plasmon lies at 1.48 eV, where that polarisation's ε₁ rises through zero and ε₂, with the free electrons' part, is 1.3. By axis, the lowest plasmons are: 1.48 eV across c and none under 8 eV (a zero at 0.41 eV is too damped) along c.", "Up to 8 eV, the mean ε₂ of the transitions between bands has local peaks of 27 at 0.7 eV and 8.6 at 4.1 eV. For light polarised across c, the ε₂ of the transitions between bands first reaches 1 at 0.48 eV. It stays under 1 from the plasmon up to 1.98 eV, which is a clear window of 0.50 eV.", "At 633 nm, depending on the polarisation, it reflects 19% across c and 15% along c, a contrast of 4 points.", "Between 0.5 and 5 eV, a small sphere of it in water absorbs with its most prominent peak at 1.30 eV, where its cross-section for each volume is 55 μm² per μm³ and ε is −3.1 + 1.8i for the polarisation that absorbs most. The sphere's plasmon needs ε₁ near −3.5 and a small ε₂.", "From 0.45 eV to 0.60 eV the crystal is hyperbolic: ε₁ is negative for one polarisation and positive for another, and in both larger in size than ε₂. The loss matters least at 0.51 eV, where ε is −52 + 15i across c and 27 + 13i along c. Its lower end is set by the positive ε₁, and just beyond it ε is 8.7 + 8.8i along c. Its upper end is set by the positive ε₁, and just beyond it ε is 38 + 40i along c."]}, "run_times": {"this_property": ["r²SCAN single point with independent-particle optics (6 atoms, 605 k-points, 55 empty bands): 6.7 min on 4 vCPUs (AMD EPYC)."]}}